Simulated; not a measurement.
{"formula": "C8H10N4NiO6S2", "space_group": "P-1", "property": "magnetic ground state among collinear orders", "method": {"name": "r²SCAN+rVV10", "program": "dft", "known_error": "On insulators without a U in our tests, it told rightly whether a magnet has a net moment or is an antiferromagnet in 124 of 135, missed measured ordered moments by 0.4 μB on average, and gave an order to 9 of 22 that really have none. Its competing phases and elements may have used one too. Put on one zero, their energies agreed within 0.13 meV per atom in nine of ten, but about one magnetic run in fifty ended in another state."}, "notes": ["The moments are spins alone, and a site's is that within a sphere whose radius is about 0.4 of its atom's shortest bond.", "Without a U, the gap in r²SCAN+rVV10 of a compound with moments on an open d shell can be several times too narrow."], "caution": "Some of these results are doubtful; see the notes after them.", "values": {"magnetic_order": "ferromagnetic", "kind_of_order_is_decided_in_this_method": false, "net_moment_μB_per_formula_unit": 2.0, "magnetisation_T": 0.078, "site_moments_μB": {"Ni": 1.62}, "list_of_orders": [{"order": "spins opposed in none of the Ni–Ni pairs at 6.89 Å, all at 6.91 Å and all at 7.14 Å", "energy_meV_per_magnetic_atom": -0.4}, {"order": "spins opposed in none of the Ni–Ni pairs at 6.89 Å, none at 6.91 Å and all at 7.14 Å", "energy_meV_per_magnetic_atom": -0.3}, {"order": "spins opposed in all of the Ni–Ni pairs at 6.89 Å, none at 6.91 Å and all at 7.14 Å", "energy_meV_per_magnetic_atom": -0.3}, {"order": "spins opposed in all of the Ni–Ni pairs at 6.89 Å, all at 6.91 Å and all at 7.14 Å", "energy_meV_per_magnetic_atom": -0.3}, {"order": "parallel spins", "energy_meV_per_magnetic_atom": 0}]}, "structure": {"cell": {"a": 6.906, "b": 6.887, "c": 7.143, "alpha": 91.32, "beta": 104.16, "gamma": 114.19}, "sites": [["Ni", "1a", 0, 0, 0], ["C", "2i", 0.1091, 0.8006, 0.6556], ["C", "2i", 0.1833, 0.6509, 0.7294], ["C", "2i", 0.2609, 0.8027, 0.3833], ["C", "2i", 0.3102, 0.5899, 0.6379], ["O", "2i", -0.0042, 0.1174, 0.2715], ["O", "2i", 0.2321, 0.2917, 0.9896], ["O", "2i", 0.399, 0.4653, 0.7], ["N", "2i", 0.149, 0.8665, 0.4812], ["N", "2i", 0.3447, 0.6698, 0.467], ["H", "2i", 0.0884, 0.9709, 0.4149], ["H", "2i", 0.1536, 0.5911, 0.8627], ["H", "2i", 0.2924, 0.3328, 0.8773], ["H", "2i", 0.3548, 0.3644, 0.1065], ["H", "2i", 0.4379, 0.6214, 0.4007], ["S", "2i", 0.2991, 0.888, 0.1699]], "relaxed_in": "r²SCAN+rVV10", "starting_structure": "a measured one from the Crystallography Open Database"}, "ground_state": {"method": "r²SCAN+rVV10", "program": "dft", "energy_above_hull_meV_per_atom": 128}, "notes_on_the_results": {"notes": ["By their coarse meshes of k-points, the list's energies can be several meV off.", "The lowest orders that were compared lie within 1 meV per magnetic atom of each other, so in this method the crystal would order only below about 10 K, if at all, unless other pairs of spins couple more strongly.", "The magnetic order is undecided, since the lowest states are too close to rank with confidence. One of them has opposed spins and no net moment, and the values are for another.", "No state is clearly lower than this one, of those found from nine collinear starts. The list's distances and energies, per Ni, are from rougher runs with fewer k-points, on the structure relaxed from parallel spins. With the full k-points, and relaxed only where that promised a gain, the best other state lies 0.3 meV per Ni lower. That is so slight that parallel spins are shown by convention. The gap depends on the order: in r²SCAN+rVV10 and on the same k-points, another state, with opposed spins and no net moment, has a gap that is 0.06 eV wider. The list leaves out further states, from −0.2 up.", "Removing the spin costs 1.7 eV with no atom moved, so that wasn't relaxed."]}}